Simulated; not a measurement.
{"subject": "Diffusion of one Co adatom on Al(111) with Ni in a quarter of its top layer", "series": ["Adatoms on Al(111) with Ni in a quarter of its top layer, in which the adatom changes", "Co adatoms on Al(111), with a solute in a quarter of its top layer, in which the solute changes"], "method": {"r²SCAN+rVV10": "Plane-wave PAW in the DFT code, with a cutoff of 510 eV (the middle of a smooth one), 3 × 3 k-points centred on Γ, Gaussian smearing of 0.15 eV extrapolated to zero, and a dipole correction. Spin is collinear, with a free moment. Each site and saddle is converged to 0.03 eV/Å on DFT's own forces, and each saddle's DFT curvature along its path is negative or nearly zero, unless a doubt says otherwise. Forces had an SCF tolerance of 1e-6 eV an atom, which is looser than the default. Each energy had the default, and the program's search for lower electronic states.", "PBEsol": "Converged in the same way at its own lattice constant (+0.6%), with a cutoff of 420 eV. r²SCAN+rVV10's points didn't give its barriers, so it had a search of its own, from those paths.", "RPBE": "Converged in the same way at its own lattice constant (+1.9%), with a cutoff of 420 eV. r²SCAN+rVV10's points didn't give its barriers, so it had a search of its own, from those paths.", "search": "The learned potential PET-OMat-S v1.0.0, corrected to this case's 30 r²SCAN+rVV10 points, proposed the structures. From 9 unlike places it found 1 site and traced 4 paths between sites. Exchange with the surface's atoms isn't covered. Every energy here is DFT's, but which sites a saddle joins, and the stability of each point in other directions, rest on that corrected potential.", "left_out": "The energies have no zero-point or thermal part, and no spin–orbit coupling. The cell is neutral, and the surface has no defects but those named."}, "known_errors": ["No measurement on a strained, capped, alloyed or partly covered metal was compared. Against 87 measured barriers on flat faces, mostly of metals, r²SCAN+rVV10's median error is 26% (0.08 eV), more often too high than too low, which misses our mark of 20%. Between cases that share an adatom or a substrate and differ by over 0.1 eV, it has the right order in 169 of 186 pairs, with a mean error of 47% of the mean difference. The measurements have errors too, and those of different laboratories sometimes differ severalfold. On the 67 that all three have, the median errors are 25% in r²SCAN+rVV10, 26% in PBEsol and 19% in RPBE.", "Against 26 measured adsorption energies of metal atoms, nearly all on metals, r²SCAN+rVV10's median error is 26% (0.53 eV; always guessing the measured median gives 15%), and it binds too strongly in 21. That misses our mark of 10%.", "A harder search from other starts, begun on another potential, was made for 24 random cases of this sort. It changed none of 31 barriers by over 0.03 eV, and 2 more had a value in only one of the searches. Rearranged structures are only met by chance, and it met one over 0.1 eV below the usual search's lowest in 1 of those cases. In one its lowest site was 1.6 eV (20%) higher.", "In 15 random cases on flat metals, two more layers with a finer k-mesh and more vacuum changed barriers by a mean of 0.01 eV (2% of their mean size) and at most 0.03 eV, and adsorption energies by a mean of 0.04 eV (1% or less of their mean size) and at most 0.14 eV. In 1 case the larger cell gave no barrier. In one more the two cells' lowest sites were unlike structures, 2.8 eV apart.", "In 11 random cases on flat metals, a wider cell changed barriers by a mean of 0.01 eV (3% of their mean size) and at most 0.07 eV, and adsorption energies by a mean of 0.04 eV (1% of their mean size) and at most 0.11 eV. In one more the two cells' lowest sites were unlike structures, 1.1 eV apart."], "meanings": "An adsorption energy is from the clean slab and the free atom, and is negative where the atom binds. A barrier for hopping is the highest saddle on the lowest route that was found from the adatom's lowest site to a copy of it, less that site's energy. A structure counts as rearranged, and not as a site, if an atom of the slab has left its place, or if the adatom lies over 2 Å below where it would touch the slab from above (by covalent radii).", "doubts": ["Some of these results are doubtful; see the notes after them."], "energies_eV": {"adsorption energy": {"PBEsol": -4.437}}, "not_found": ["r²SCAN+rVV10 has no barrier for hopping in the easiest direction, as the paths that were tried lead down into a rearranged structure.", "PBEsol has no barrier for hopping in the easiest direction, as its search found no stable site or no path for that.", "RPBE has no barrier for hopping in the easiest direction, as the starts that were followed sank or reacted on the learned potential. That is no proof that DFT has no site on the surface.", "The adsorption energy isn't given in r²SCAN+rVV10, as the adatom seems to set off a change of the whole top layer, which the clean slab lacks.", "The adsorption energy in the rearranged structure isn't given in r²SCAN+rVV10, as the adatom seems to set off a change of the whole top layer, which the clean slab lacks."], "sites_and_saddles_in_r²SCAN+rVV10": {"lowest site": {"nearest_neighbours_A": "2 Al at 2.34, 1 Al at 2.35", "height_over_the_clean_slab's_outermost_atom_A": 1.56, "most_displaced_atom_of_the_slab": "Ni, by 1.12 Å, with its neighbours 1 Al at 2.30, 1 Al at 2.38, 1 Al at 2.42, 1 Al at 2.49, 1 Al at 2.50, 1 Al at 2.53, 2 Al at 2.71 Å", "adatom's_Hirshfeld_moment_muB": 1.6, "cell's_moment_muB": 1.42, "atoms_around_the_adatom_A": "Co 0.00 0.00 0.00; Al -1.23 1.56 -1.25; Al -0.74 -1.85 -1.23; Al 1.97 0.29 -1.24; Al 0.00 0.00 -3.59; Al 1.60 -2.29 -3.08; Al 1.20 2.54 -3.13; Al -2.79 -0.22 -3.14"}, "rearranged structure": {"energy_over_the_lowest_site_eV": -3.072, "nearest_neighbours_A": "1 Al at 2.34, 1 Al at 2.35, 1 Al at 2.37, 1 Al at 2.38, 1 Al at 2.40, 1 Al at 2.48, 1 Al at 2.58, 1 Al at 2.59", "height_over_the_clean_slab's_outermost_atom_A": -0.38, "most_displaced_atom_of_the_slab": "Al, by 2.57 Å, with its neighbours 1 Ni at 2.38, 1 Al at 2.56, 1 Al at 2.72, 1 Al at 2.77, 1 Al at 2.81 Å", "adatom's_Hirshfeld_moment_muB": 0.0, "atoms_around_the_adatom_A": "Co 0.00 0.00 0.00; Al -1.57 1.15 1.32; Al 0.48 -1.30 -1.89; Al 1.09 1.68 1.28; Al -1.12 1.15 -1.75; Al 2.17 -0.88 0.53; Al -0.24 -2.42 0.50; Al 1.73 1.22 -1.48; Al -2.38 -1.00 -0.17; Ni -0.63 2.92 -0.02; Al 3.27 -1.15 -1.94; Al 0.45 0.45 -4.11; Al 3.49 2.24 0.60"}}, "in_the_other_searches": {"PBEsol": {"lowest site": {"nearest_neighbours_A": "1 Al at 2.23, 2 Al at 2.26, 1 Al at 2.31, 1 Ni at 2.66", "size_of_the_adatom's_moment_muB": 0.0}}}, "clean_surface": {"work_function_eV": {"r²SCAN+rVV10": 4.1, "PBEsol": 4.05, "RPBE": 3.95}, "top_layer's_d_band_centre_from_the_Fermi_level_eV": {"r²SCAN+rVV10": {"Ni": -1.69}}}, "free_atom": {"moment_muB": {"r²SCAN+rVV10": 3.0, "PBEsol": 3.0, "RPBE": 3.0}}, "notes_on_the_results": {"doubts": ["The search met a structure in which the atom has gone beneath the surface, or displaced or reacted with its atoms, and which is 3.07 eV lower in r²SCAN+rVV10 and 2.41 eV lower in PBEsol. So any barriers are those of a metastable adatom, and the barrier to that structure, which wasn't calculated, may be lower.", "At the lowest site one of the slab's atoms has moved by 1.1 Å, so the adatom is partly embedded or the surface has buckled under it.", "At the rearranged structure an atom far from the adatom has moved by 0.6 Å, so its energy probably depends on the cell's size.", "The methods give the adatom unlike spins at its lowest site, with 1.6 μB in r²SCAN+rVV10 and 0.0 μB in PBEsol.", "The clean slab takes another structure in PBEsol and RPBE than in r²SCAN+rVV10, so their values are for unlike surfaces."]}, "run_times": ["r²SCAN+rVV10 relaxation of a bulk metal in the DFT code (1 atoms): 7 s on 8 vCPUs (AMD EPYC).", "r²SCAN+rVV10 relaxation of a clean slab (64 atoms): 272 s on 16 vCPUs (AMD EPYC).", "search for sites and paths on the learned potential PET-OMat-S v1.0.0 (65 atoms): 381 s on 8 vCPUs (AMD EPYC).", "r²SCAN+rVV10 single points that steer the search in the DFT code, 7 runs (65 atoms): 89 to 315 s each on 16 vCPUs (AMD EPYC, AMD EPYC 9755, Intel Xeon, Intel Xeon 6975P-C).", "search for sites and paths on the learned potential PET-OMat-S v1.0.0, corrected to the DFT points so far, 9 runs (65 atoms): 94 to 942 s each on 8 vCPUs (AMD EPYC, Intel Xeon).", "r²SCAN+rVV10 points that settle a minimum, and its search for lower states, in the DFT code, 3 runs (65 atoms): 226 to 358 s each on 16 vCPUs (AMD EPYC, Intel Xeon).", "r²SCAN+rVV10 points that settle a saddle, and its search for lower states, in the DFT code, 2 runs (65 atoms): 728 to 916 s each on 16 vCPUs (Intel Xeon).", "r²SCAN+rVV10 single point of a clean slab, with the search for lower states, in the DFT code (64 atoms): 575 s on 16 vCPUs (Intel Xeon).", "r²SCAN+rVV10 states of a free atom in the DFT code (1 atoms): 152 s on 8 vCPUs (AMD EPYC).", "PBEsol relaxation of a bulk metal in the DFT code (1 atoms): 5 s on 8 vCPUs (AMD EPYC).", "PBEsol relaxation of a clean slab, 2 runs (64 atoms): 25 to 374 s each on 16 vCPUs (AMD EPYC, Intel Xeon).", "PBEsol single point of a clean slab, with the search for lower states, in the DFT code (64 atoms): 83 s on 16 vCPUs (AMD EPYC).", "PBEsol states of a free atom in the DFT code (1 atoms): 26 s on 8 vCPUs (AMD EPYC).", "PBEsol points that settle a minimum, and its search for lower states, in the DFT code, 2 runs (65 atoms): 119 to 347 s each on 16 vCPUs (AMD EPYC, Intel Xeon).", "PBEsol single points that steer the search in the DFT code (65 atoms): 19 s on 16 vCPUs (AMD EPYC).", "RPBE relaxation of a bulk metal in the DFT code (1 atoms): 6 s on 8 vCPUs (AMD EPYC).", "RPBE relaxation of a clean slab, 2 runs (64 atoms): 11 to 410 s each on 16 vCPUs (AMD EPYC, Intel Xeon).", "RPBE single point of a clean slab, with the search for lower states, in the DFT code (64 atoms): 134 s on 16 vCPUs (AMD EPYC 9755).", "RPBE states of a free atom in the DFT code (1 atoms): 30 s on 8 vCPUs (AMD EPYC).", "RPBE points that settle a minimum, and its search for lower states, in the DFT code, 2 runs (65 atoms): 206 to 500 s each on 16 vCPUs (AMD EPYC, Intel Xeon).", "RPBE single points that steer the search in the DFT code, 2 runs (65 atoms): 47 to 59 s each on 16 vCPUs (AMD EPYC 9755).", "r²SCAN+rVV10 relaxation of a clean slab (64 atoms): 13 s on one H100.", "r²SCAN+rVV10 single point of a clean slab, with the search for lower states, in the DFT code (64 atoms): 20 s on one H100.", "PBEsol relaxation of a clean slab (64 atoms): 10 s on one H100.", "PBEsol single point of a clean slab, with the search for lower states, in the DFT code (64 atoms): 14 s on one H100."]}